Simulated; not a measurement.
{"formula": "Nb2Ni5Te6", "space_group": "P-1", "property": "relaxed structure and formation energy", "method": {"name": "r²SCAN", "program": "dft", "known_error": "On layered and molecular crystals in our tests, it missed measured formation enthalpies by 0.09 eV per atom on average, and without dispersion forces made volumes 4% too large. Its competing phases and elements may have used any of our builds. Put on one zero, their energies agreed within 0.13 meV per atom in nine of ten, but about one magnetic run in fifty ended in another state."}, "notes": ["A learned potential took the relaxation's first steps, and DFT finished it. No distortion of lower symmetry was looked for, except any that an order of spins or orbitals brings, so the crystal may be unstable against one.", "The values with spin–orbit coupling rest on a further run, with no atom moved. All the others leave it out.", "The hull is built from a list of measured and predicted phases of these elements, in the same method. Most of those were relaxed by a learned potential and then loosely by DFT, which in a few left the potential's cell as it was.", "In our tests the cohesive energies of 22 transition metals missed by 0.4 eV per atom on average, and a compound carries its elements' errors in proportion.", "The states at the Fermi level are averaged over about 0.1 eV.", "A label such as Ni1 counts that element's sites, in the structure's order.", "The formation energy is relative to ferromagnetic fcc Ni, bcc Nb and trigonal Te.", "Our list of phases has no other structure of this formula, so none was compared."], "caution": "Some of these results are doubtful; see the notes after them.", "values": {"formation_energy_eV_per_atom": -0.368, "energy_above_hull_meV_per_atom": 28, "cohesive_energy_eV_per_atom": 4.19, "band_gap_eV": 0.0, "states_at_fermi_level_per_eV_per_atom": 0.46, "unenhanced_sommerfeld_coefficient_mJ_per_K2_per_mol_of_atoms": 1.08, "density_g_per_cm3": 7.15, "volume_Å3_per_atom": 22.25, "magnetic_order": "none", "formation_energy_with_spin_orbit_eV_per_atom": -0.361, "band_gap_with_spin_orbit_eV": 0.0, "states_at_fermi_level_with_spin_orbit_per_eV_per_atom": 0.46, "dimensions_of_bonding": 2, "is_polar": false, "nearest_neighbours_Å": {"Ni–Ni": 2.44, "Ni–Te": 2.49, "Ni–Nb": 2.62}, "neighbours": {"Ni1 and Ni5": "2 Ni at 2.50 to 2.54 Å, 4 Te at 2.54 to 2.69 Å and 3 Nb at 2.62 to 2.75 Å", "Ni2": "4 Ni at 2.44 to 2.72 Å, 4 Te at 2.54 to 2.62 Å and 2 Nb at 2.85 and 2.89 Å", "Ni3": "3 Ni (1 at 2.44, 1 at 2.45 and 1 at 2.50 Å), 4 Te at 2.55 to 2.76 Å and 1 Nb at 2.66 Å [1 more Te at 3.32 Å]", "Ni4": "3 Ni (1 at 2.45, 1 at 2.66 and 1 at 2.70 Å), 4 Te at 2.49 to 2.64 Å and 2 Nb at 2.85 and 2.88 Å", "Nb1": "6 Ni at 2.66 to 2.85 Å and 5 Te at 2.72 to 2.91 Å [1 more Te at 3.71 Å]", "Nb2": "5 Ni at 2.62 to 2.89 Å and 5 Te at 2.72 to 2.91 Å [1 more Te at 3.61 Å]", "Te1": "4 Ni at 2.54 to 2.73 Å and 1 Nb at 2.72 Å", "Te2, Te3, Te4 and Te5": "3 Ni at 2.54 to 2.69 Å and 2 Nb at 2.80 to 2.91 Å", "Te6": "4 Ni at 2.49 to 2.76 Å and 1 Nb at 2.72 Å"}, "shortest_distances_of_other_pairs_Å": {"Nb–Nb": 3.75}, "lowest_mixture_of_other_formulas": [{"formula": "NbNi2Te3", "space_group": "P2_1/m", "share_of_atoms": 0.923, "formation_energy_eV_per_atom": -0.43, "structure_is_by_analogy": true}, {"formula": "Ni", "share_of_atoms": 0.077}], "energy_above_that_mixture_meV_per_atom": 28}, "structure": {"cell": {"a": 7.503, "b": 8.727, "c": 10.627, "alpha": 69.1, "beta": 89.81, "gamma": 64.72}, "sites": [["Ni", "2i", 0.0728, 0.1012, 0.4318], ["Ni", "2i", 0.1285, -0.0013, 0.0906], ["Ni", "2i", 0.229, 0.7901, -0.0353], ["Ni", "2i", 0.3703, 1.0076, 0.9075], ["Ni", "2i", 0.4221, 0.8986, 0.5665], ["Nb", "2i", 0.1139, 0.0199, 0.7029], ["Nb", "2i", 0.384, 0.9841, 0.3018], ["Te", "2i", 0.0052, 0.2476, 0.8402], ["Te", "2i", 0.0018, 0.7318, 0.827], ["Te", "2i", 0.2442, 0.2618, 0.5027], ["Te", "2i", 0.254, 0.7363, 0.4951], ["Te", "2i", 0.4879, 0.2687, 0.1735], ["Te", "2i", 0.5043, 0.2367, 0.8405]], "relaxed_in": "r²SCAN", "before_relaxation": {"source": "a calculated one from the Materials Project", "space_group": "P-1", "cell": {"a": 7.575, "b": 8.428, "c": 10.725, "alpha": 67.07, "beta": 89.95, "gamma": 63.4}, "sites": [["Ni", "2i", 0.0674, 0.1128, 0.4307], ["Ni", "2i", 0.1169, 0.0111, 0.0874], ["Ni", "2i", 0.2656, 0.7198, 0.0025], ["Ni", "2i", 0.379, 0.987, 0.9108], ["Ni", "2i", 0.4305, 0.885, 0.5708], ["Nb", "2i", 0.1241, 0.0013, 0.7096], ["Nb", "2i", 0.376, 0.9987, 0.298], ["Te", "2i", 0.0049, 0.2541, 0.8295], ["Te", "2i", 0.0205, 0.7009, 0.8383], ["Te", "2i", 0.2386, 0.2718, 0.5042], ["Te", "2i", 0.2596, 0.727, 0.4931], ["Te", "2i", 0.4688, 0.3067, 0.1606], ["Te", "2i", 0.499, 0.242, 0.8315]]}}, "notes_on_the_results": {"notes": ["The crystal's relaxation moved far from the starting structure.", "Through its 4 Te, each Ni shares edges with 2 to 4 Ni and 1 to 3 Nb, and corners with 3 to 5 Ni (Ni–Te–Ni 94 to 118°) and 1 to 4 Nb. Through its 5 Te, Nb1 shares edges with 6 Ni and 2 Nb, and corners with 4 Ni. Through its 5 Te, Nb2 shares edges with 5 Ni and 2 Nb, and corners with 6 Ni.", "The strongest bonds, judged by their lengths, form layers, and the shortest contact between those is Ni–Te at 3.83 Å.", "No lower state came from starting with parallel or opposed spins."]}, "run_times": {"relaxation_and_ground_state": ["The learned potential PET-OMat, first guess at the structure, which DFT may not use (26 atoms): 8 s on 4 vCPUs (Intel Xeon).", "r²SCAN single point, 20 runs (26 atoms): from 53 s (60 k-points, light settings) to 8.4 min (60 k-points, spin-polarised, light settings) on 4 vCPUs, summing to 73 min.", "r²SCAN single point (52 atoms, 36 k-points, spin-polarised, light settings): 6 s on one H100 GPU.", "r²SCAN single point, 2 runs (52 atoms, 36 k-points, spin-polarised, light settings): 2.3 to 4.1 min each on 16 vCPUs.", "r²SCAN relaxation, 2 runs (26 atoms): 47 s (80 k-points, 6 steps) and 80 s (90 k-points, 9 steps) on 16 vCPUs (AMD EPYC 9R45).", "r²SCAN relaxation (26 atoms, 180 k-points, 5 steps): 7 s on one H100 GPU.", "r²SCAN single point with band energies (26 atoms, 90 k-points, bands at 234 k-points): 2.7 min on 16 vCPUs (Intel Xeon).", "r²SCAN single point with density of states (26 atoms, 48 k-points, 384-point k-mesh for the density of states): 35 s on 16 vCPUs (AMD EPYC).", "r²SCAN+SOC single point with density of states (26 atoms, 48 k-points, 384-point k-mesh for the density of states): 4.6 min on 16 vCPUs (Intel Xeon).", "Together these used 9.3 vCPU-hours and 13 s of an H100."]}}